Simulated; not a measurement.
{"series": "Ions by the loss of Me from MMe(O2CH), in the gas", "what_changes": "the central atom, M", "about": "These values are gathered from the members' own records, and the series may have further members that aren't given here. A pair of members is compared in the methods that have both. The methods disagree on it if two put it in opposite orders, each by more than any stated margin, and it's otherwise too close to tell if one is within that margin. Signs are counted likewise. A percentage is null where the mean size is within the margin. Agreement between methods doesn't show that they're right.", "quantities": [{"quantity": "the threshold at 0 K of dissociative attachment, with the electron on what is lost, in eV", "methods_and_checks": ["A threshold is the least energy that an electron has to bring for the parts at rest, with no barrier or resonance calculated, and a negative one means that the step gives out energy. Single points in PySCF, in a triple-zeta basis with diffuse functions (quadruple zeta for CCSD(T)), on ωB97X-D3(BJ) structures, with a shared spin–orbit shift and, unless the value is vertical, zero-point energy. A member may never have been made. Each ion has the lowest form that any start reached. Other isomers weren't searched for, and may lie lower. Thresholds of attachment aren't checked against measurements."], "members": [{"member": "e⁻ + ZnMe(O2CH) → Zn(O2CH) + CH3⁻", "ωB97M-V": 3.11, "PBE0-D3(BJ)": 3.1, "r²SCAN-D4": 3.04, "B2GP-PLYP-D3(BJ)": 3.11, "CCSD(T)": 3.17}, {"member": "e⁻ + AlMe(O2CH) → Al(O2CH) + CH3⁻", "ωB97M-V": 1.64, "PBE0-D3(BJ)": 2.03, "r²SCAN-D4": 2.14, "B2GP-PLYP-D3(BJ)": 1.88, "CCSD(T)": 1.77}, {"member": "e⁻ + GaMe(O2CH) → Ga(O2CH) + CH3⁻", "ωB97M-V": 0.94, "PBE0-D3(BJ)": 1.15, "r²SCAN-D4": 1.22, "B2GP-PLYP-D3(BJ)": 1.07, "CCSD(T)": 0.98}, {"member": "e⁻ + InMe(O2CH) → In(O2CH) + CH3⁻", "ωB97M-V": 0.69, "PBE0-D3(BJ)": 0.81, "r²SCAN-D4": 0.85, "B2GP-PLYP-D3(BJ)": 0.66, "CCSD(T)": 0.62}], "agreement": {"margin": 0.05, "all methods": {"on_each_member's_sign": {"agree": 4, "disagree": 0}, "on_each_pair's_order": {"agree": 6, "disagree": 0}}, "PBE0-D3(BJ) against ωB97M-V": {"on_each_member's_sign": {"agree": 4, "disagree": 0}, "on_each_pair's_order": {"agree": 6, "disagree": 0}, "mean_difference": 0.178, "mean_absolute_difference_as_percent_of_the_mean_size": 11.4, "mean_absolute_difference_in_changes_between_members_as_percent_of_their_mean_size": 16.2}, "r²SCAN-D4 against ωB97M-V": {"on_each_member's_sign": {"agree": 4, "disagree": 0}, "on_each_pair's_order": {"agree": 6, "disagree": 0}, "mean_difference": 0.218, "mean_absolute_difference_as_percent_of_the_mean_size": 15.8, "mean_absolute_difference_in_changes_between_members_as_percent_of_their_mean_size": 23.0}, "B2GP-PLYP-D3(BJ) against ωB97M-V": {"on_each_member's_sign": {"agree": 4, "disagree": 0}, "on_each_pair's_order": {"agree": 6, "disagree": 0}, "mean_difference": 0.085, "mean_absolute_difference_as_percent_of_the_mean_size": 6.3, "mean_absolute_difference_in_changes_between_members_as_percent_of_their_mean_size": 11.8}, "CCSD(T) against ωB97M-V": {"on_each_member's_sign": {"agree": 4, "disagree": 0}, "on_each_pair's_order": {"agree": 6, "disagree": 0}, "mean_difference": 0.04, "mean_absolute_difference_as_percent_of_the_mean_size": 4.7, "mean_absolute_difference_in_changes_between_members_as_percent_of_their_mean_size": 7.8}}}, {"quantity": "the threshold at 0 K of dissociative ionisation, in eV", "methods_and_checks": ["A threshold is the least energy that an electron has to bring for the parts at rest, with no barrier or resonance calculated, and a negative one means that the step gives out energy. Single points in PySCF, in a triple-zeta basis with diffuse functions (quadruple zeta for CCSD(T)), on ωB97X-D3(BJ) structures, with a shared spin–orbit shift and, unless the value is vertical, zero-point energy. A member may never have been made. Each ion has the lowest form that any start reached. Other isomers weren't searched for, and may lie lower. The check that follows covers only the members that are marked as within it. On 16 measured thresholds of dissociative ionisation (of halomethanes, three hydrides and three carbonyls), ωB97M-V is off by a mean of 0.25 eV (2.1%), which passes the limit of 3% that was set beforehand, as do its trends."], "members": [{"member": "e⁻ + ZnMe(O2CH) → Zn(O2CH)⁺ + CH3 + 2 e⁻", "ωB97M-V": 11.41, "PBE0-D3(BJ)": 11.35, "r²SCAN-D4": 11.34, "B2GP-PLYP-D3(BJ)": 11.34, "CCSD(T)": 11.44}, {"member": "e⁻ + AlMe(O2CH) → Al(O2CH)⁺ + CH3 + 2 e⁻", "ωB97M-V": 10.05, "PBE0-D3(BJ)": 10.14, "r²SCAN-D4": 10.04, "B2GP-PLYP-D3(BJ)": 10.03, "CCSD(T)": 10.13}, {"member": "e⁻ + GaMe(O2CH) → Ga(O2CH)⁺ + CH3 + 2 e⁻", "ωB97M-V": 10.35, "PBE0-D3(BJ)": 10.31, "r²SCAN-D4": 10.26, "B2GP-PLYP-D3(BJ)": 10.3, "CCSD(T)": 10.38}, {"member": "e⁻ + InMe(O2CH) → In(O2CH)⁺ + CH3 + 2 e⁻", "ωB97M-V": 9.84, "PBE0-D3(BJ)": 9.74, "r²SCAN-D4": 9.63, "B2GP-PLYP-D3(BJ)": 9.76, "CCSD(T)": 9.82}], "agreement": {"margin": 0.05, "all methods": {"on_each_member's_sign": {"agree": 4, "disagree": 0}, "on_each_pair's_order": {"agree": 6, "disagree": 0}}, "PBE0-D3(BJ) against ωB97M-V": {"on_each_member's_sign": {"agree": 4, "disagree": 0}, "on_each_pair's_order": {"agree": 6, "disagree": 0}, "mean_difference": -0.0275, "mean_absolute_difference_as_percent_of_the_mean_size": 0.7, "mean_absolute_difference_in_changes_between_members_as_percent_of_their_mean_size": 11.8}, "r²SCAN-D4 against ωB97M-V": {"on_each_member's_sign": {"agree": 4, "disagree": 0}, "on_each_pair's_order": {"agree": 6, "disagree": 0}, "mean_difference": -0.095, "mean_absolute_difference_as_percent_of_the_mean_size": 0.9, "mean_absolute_difference_in_changes_between_members_as_percent_of_their_mean_size": 12.4}, "B2GP-PLYP-D3(BJ) against ωB97M-V": {"on_each_member's_sign": {"agree": 4, "disagree": 0}, "on_each_pair's_order": {"agree": 6, "disagree": 0}, "mean_difference": -0.055, "mean_absolute_difference_as_percent_of_the_mean_size": 0.5, "mean_absolute_difference_in_changes_between_members_as_percent_of_their_mean_size": 4.0}, "CCSD(T) against ωB97M-V": {"on_each_member's_sign": {"agree": 4, "disagree": 0}, "on_each_pair's_order": {"agree": 6, "disagree": 0}, "mean_difference": 0.03, "mean_absolute_difference_as_percent_of_the_mean_size": 0.4, "mean_absolute_difference_in_changes_between_members_as_percent_of_their_mean_size": 6.0}}}, {"quantity": "the threshold at 0 K of dissociative attachment, with the electron on what remains, in eV", "methods_and_checks": ["A threshold is the least energy that an electron has to bring for the parts at rest, with no barrier or resonance calculated, and a negative one means that the step gives out energy. Single points in PySCF, in a triple-zeta basis with diffuse functions (quadruple zeta for CCSD(T)), on ωB97X-D3(BJ) structures, with a shared spin–orbit shift and, unless the value is vertical, zero-point energy. A member may never have been made. Each ion has the lowest form that any start reached. Other isomers weren't searched for, and may lie lower. Thresholds of attachment aren't checked against measurements."], "members": [{"member": "e⁻ + ZnMe(O2CH) → Zn(O2CH)⁻ (rearranged) + CH3", "note": "Zn(O2CH)⁻ has 1 stretched or broken Zn–O bond (3.23 Å). So this value isn't comparable with an intact ion's.", "ωB97M-V": 1.2, "PBE0-D3(BJ)": 1.13, "r²SCAN-D4": 1.07, "B2GP-PLYP-D3(BJ)": 1.12, "CCSD(T)": 1.31}, {"member": "e⁻ + AlMe(O2CH) → Al(O2CH)⁻ (rearranged) + CH3", "note": "Al(O2CH)⁻ has 1 stretched or broken Al–O bond (3.99 Å). So this value isn't comparable with an intact ion's.", "ωB97M-V": 1.73, "PBE0-D3(BJ)": 1.7, "r²SCAN-D4": 1.72, "B2GP-PLYP-D3(BJ)": 1.72, "CCSD(T)": 1.71}, {"member": "e⁻ + GaMe(O2CH) → Ga(O2CH)⁻ (rearranged) + CH3", "note": "Ga(O2CH)⁻ has 1 stretched or broken Ga–O bond (4.10 Å). So this value isn't comparable with an intact ion's.", "ωB97M-V": 0.95, "PBE0-D3(BJ)": 0.88, "r²SCAN-D4": 0.85, "B2GP-PLYP-D3(BJ)": 0.92, "CCSD(T)": 0.93}, {"member": "e⁻ + InMe(O2CH) → In(O2CH)⁻ + CH3", "ωB97M-V": 0.46, "PBE0-D3(BJ)": 0.36, "r²SCAN-D4": 0.28, "B2GP-PLYP-D3(BJ)": 0.33, "CCSD(T)": 0.39}], "agreement": {"margin": 0.05, "all methods": {"on_each_member's_sign": {"agree": 4, "disagree": 0}, "on_each_pair's_order": {"agree": 6, "disagree": 0}}, "PBE0-D3(BJ) against ωB97M-V": {"on_each_member's_sign": {"agree": 4, "disagree": 0}, "on_each_pair's_order": {"agree": 6, "disagree": 0}, "mean_difference": -0.0675, "mean_absolute_difference_as_percent_of_the_mean_size": 6.2, "mean_absolute_difference_in_changes_between_members_as_percent_of_their_mean_size": 5.2}, "r²SCAN-D4 against ωB97M-V": {"on_each_member's_sign": {"agree": 4, "disagree": 0}, "on_each_pair's_order": {"agree": 6, "disagree": 0}, "mean_difference": -0.105, "mean_absolute_difference_as_percent_of_the_mean_size": 9.7, "mean_absolute_difference_in_changes_between_members_as_percent_of_their_mean_size": 13.3}, "B2GP-PLYP-D3(BJ) against ωB97M-V": {"on_each_member's_sign": {"agree": 4, "disagree": 0}, "on_each_pair's_order": {"agree": 6, "disagree": 0}, "mean_difference": -0.0625, "mean_absolute_difference_as_percent_of_the_mean_size": 5.8, "mean_absolute_difference_in_changes_between_members_as_percent_of_their_mean_size": 10.1}, "CCSD(T) against ωB97M-V": {"on_each_member's_sign": {"agree": 4, "disagree": 0}, "on_each_pair's_order": {"agree": 6, "disagree": 0}, "mean_difference": 0.0, "mean_absolute_difference_as_percent_of_the_mean_size": 5.1, "mean_absolute_difference_in_changes_between_members_as_percent_of_their_mean_size": 13.3}}}]}